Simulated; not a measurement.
{"formula": "TiVAl2", "space_group": "P4/mmm", "property": "orbital make-up of the electronic states", "method": {"name": "r²SCAN, with Löwdin's projections of the states", "program": "our DFT code", "known_error": "In our tests on 61 crystals, our DFT code and VASP agreed within 0.05 eV on a centre and 1 point on a share nine times in ten, but another choice of orbitals often changes a share by 10 to 60% of itself, and typically moves a centre by 0.1 eV, or by 0.3 for an early metal's d and 0.7 for a metal's p."}, "notes": ["Our DFT code projects the states on free atoms' orbitals, made orthogonal by Löwdin's method, and our own script averages over energy, so counts and shares are approximate.", "A shell's centre is the mean energy of the middle 80% of its filled states, over all its element's atoms, and its marks are the means around their 10% and 90% points. Its count includes its share of the bonds, so a formally empty shell has one too.", "Energies are from the Fermi level, and states are counted down to −17 eV. A shell may have gaps between its marks, so its centre is a mean and needn't be a level. Weight in a distant band can pull a mark far out, and the centre too.", "Densities of states are of both spins, and are converged to about 5%, except beside narrow peaks and in dips. Those at the Fermi level are averaged over about 0.1 eV, so beside a steep edge they take in its tail.", "The rest of the states lies in shells that aren't named, such as most elements' outer s, or in no orbital, as between the atoms. Most metals' empty p shells aren't projected on, so their neighbours' counts and shares take in part of that weight.", "The remaining notes are on the crystal's structure and ground state.", "r²SCAN can give a metal moments that are too large, or that the real one lacks, and can choose the wrong order."], "values": {"filled_shells": {"Ti 3d": {"electrons_per_atom": 3.0, "centre_eV": -1.63, "lower_mark_eV": -4.1, "upper_mark_eV": -0.4}, "V 3d": {"electrons_per_atom": 3.9, "centre_eV": -1.63, "lower_mark_eV": -3.6, "upper_mark_eV": -0.5}, "Al 3p": {"electrons_per_atom": 2.4, "centre_eV": -3.31, "lower_mark_eV": -7.0, "upper_mark_eV": -1.1}}, "states_at_the_fermi_level_per_eV_per_atom": 0.46, "mean_states_per_eV_per_atom_in_ranges_from_the_fermi_level": {"−1.5 to 0 eV": 0.73, "−0.3 to 0 eV": 0.48, "0 to 0.3 eV": 0.46, "0 to 1.5 eV": 0.77}, "shares_at_the_fermi_level_percent": {"V 3d": 43, "Ti 3d": 31, "Al 3p": 17, "the rest": 8}, "states_at_the_fermi_level_per_eV_per_atom_of_its_element": {"Ti 3d": 0.58, "V 3d": 0.8, "Al 3p": 0.16}}, "structure": {"cell": {"a": 3.928, "c": 3.984}, "sites": [["Ti", "1a", 0, 0, 0], ["V", "1c", 0.5, 0.5, 0], ["Al", "2e", 0, 0.5, 0.5]], "relaxed_in": "r²SCAN", "starting_structure": "a calculated one from the Alexandria database"}, "ground_state": {"method": "r²SCAN", "program": "our DFT code", "energy_above_hull_meV_per_atom": 17, "magnetic_order": "antiferromagnetic"}, "notes_on_the_results": {"notes": ["Within 1.5 eV of the Fermi level the density of states, per eV and atom and averaged over about 0.1 eV, is highest (1.14) at −0.90 eV. It stays above half of that from −2.83 to −0.53 eV, which reaches beyond those 1.5 eV. Within 1.5 eV of the Fermi level it is lowest (0.39) at −0.30 eV."]}, "run_times": {"this_property": ["Our DFT code, r²SCAN single point with density of states (8 atoms, 405 k-points, 2,601-point k-mesh for the density of states, spin-polarised): 10 s on 16 vCPUs (AMD EPYC)."]}}